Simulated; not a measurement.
{"formula": "NaPuMo2O8", "space_group": "I-4", "property": "magnetic ordering temperature, exchange couplings and magnons", "method": {"name": "r²SCAN+U (U = 1 eV on Pu and 2.7 eV on Mo) fit to collinear orders' energies, with a classical Monte Carlo", "program": "The DFT code and UppASD 6.0.2", "known_error": "Our tests had too few crystals with such spins to give its error."}, "notes": ["These values belong to the calculated collinear order, which may well not be the real one, and another order would have others.", "The couplings are from the energies of collinear orders, with the relaxed crystal held. 6 runs were made, in cells of up to 24 atoms. The k-meshes have 32 to 36 points. The order's distortion, which is averaged out of the structure, is left out of these runs too. It lowers the calculated order, so the model can understate that order's stability and its ordering temperature.", "The Curie–Weiss temperature is much rougher than an ordering temperature, and can have the wrong sign where couplings compete.", "With the same couplings, quantum spins S would have mean-field and Curie–Weiss temperatures (S + 1)/S times as large as these classical ones.", "With a U the couplings and magnons may still be too strong. Classical spins order too low, which can hide that in the temperature.", "The remaining notes are on the crystal's structure and ground state.", "With spin–orbit coupling a gap in r²SCAN+U is usually too narrow, so it needn't be nearer the real one than the gap without.", "r²SCAN+U can choose the wrong magnetic order, or give one to a crystal that really has none."], "caution": "The crystal's structure or ground state is in some doubt; see the notes after the results.", "values": {"curie_temperature_K": null}, "structure": {"cell": {"a": 5.285, "c": 11.423}, "sites": [["Na", "2a", 0, 0, 0], ["Pu", "2c", 0, 0.5, 0.25], ["Mo", "2b", 0, 0, 0.5], ["Mo", "2d", 0, 0.5, 0.75], ["O", "8g", 0.1453, 0.2372, 0.4124], ["O", "8g", 0.1543, 0.7398, 0.8328]], "relaxed_in": "r²SCAN+U (U = 1 eV on Pu and 2.7 eV on Mo)", "starting_structure": "a calculated one from the Open Quantum Materials Database"}, "ground_state": {"method": "r²SCAN+U", "program": "dft", "energy_above_hull_meV_per_atom": 0, "magnetic_order": "ferromagnetic", "kind_of_order_is_decided_in_this_method": false}, "notes_on_the_results": {"notes": ["Because of the f moments of Pu, none of the figures below is given as a value.", "They are fitted to E = −Σ J e·e over pairs of unit vectors, so a positive J favours parallel spins. There are 3 couplings, out to 7.5 Å, which take in those of longer bonds. They have as many terms as there are energies, so nothing tests the fit. The spins are Pu 5.0 μB, by the orders' net moments. Spin–orbit coupling is left out, and the functional describes the f moments of Pu badly, so what follows may be far from the truth.", "The chief couplings in meV, each with the first atom's number of such neighbours: Pu–Pu +0.12 (4 at 5.28 Å), +0.06 (8 at 6.83 Å), +0.10 (4 at 7.47 Å).", "All of one atom's couplings add up to: Pu +1.35 meV.", "In the model this order is stable against every small turn, so no spiral, canting or other order lies lower.", "In a classical Monte Carlo (UppASD) it orders at 4.3 K, against 5.2 K in mean field. The Curie–Weiss temperature is +5.2 K for these classical spins.", "Magnons, by UppASD's linear spin-wave theory without anisotropy: their band is 0.72 meV wide, and the stiffness D of ħω = Dq² is 3.8 meV Å², the geometric mean of three principal values that run from 3.1 to 4.3. That is an exchange stiffness A of 0.05 pJ/m.", "The remaining notes are on the crystal's structure and ground state.", "The ground state's moments on plutonium are the spins alone, without the orbital moments that spin–orbit coupling brings. The real moments on plutonium, and their order, may be quite different, or they may vanish.", "The magnetic order is undecided, since the lowest states are too close to rank with confidence.", "The gap depends on the order: in r²SCAN+U and on the same k-points, another state, with opposed spins and no net moment, has a gap that is 0.14 eV wider.", "An order of the f orbitals strains the crystal by up to 0.2% and shifts atoms by up to 0.02 Å, which is averaged out in the structure that is given."]}, "run_times": {"this_property": ["r²SCAN+U single point, 4 runs (24 atoms, spin-polarised): from 60 s to 73 s (both of those: 36 k-points) on 16 vCPUs (Intel Xeon), summing to 4.6 min.", "r²SCAN+U single point, 2 runs (24 atoms, 36 k-points, spin-polarised): 6.0 to 6.1 min each on 4 vCPUs (Intel Xeon).", "UppASD, classical Heisenberg Monte Carlo temperature scan with the model's ground state and spin waves (1 spin and 8 couplings per cell, supercells of some thousands of spins): 29 s on 16 vCPUs (AMD EPYC).", "Together these used 2.1 vCPU-hours."]}}